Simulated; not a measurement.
{"formula": "LaIr2Si", "space_group": "I4_1/amd", "property": "relaxed structure and formation energy", "method": {"name": "r²SCAN", "program": "our DFT code", "known_error": "On alloys and other crystals with few anions or none in our tests, it missed measured formation enthalpies by 0.05 eV per atom and volumes by 1.5% on average. Its competing phases and elements may have used any of our builds. Put on one zero, their energies agreed within 0.13 meV per atom in nine of ten, but about one magnetic run in fifty ended in another state."}, "notes": ["A learned potential took the relaxation's first steps, and DFT finished it. No distortion of lower symmetry was looked for, except any that an order of spins or orbitals brings, so the crystal may be unstable against one.", "The values with spin–orbit coupling rest on a further run, with no atom moved. All the others leave it out. In our tests on six compounds, our DFT code and VASP differed by 0.01 eV per atom on average in the coupling's effect on the formation energy.", "The hull is built from a list of measured and predicted phases of these elements, in the same method. Most of those were relaxed by a learned potential and then loosely by DFT, which in a few left the potential's cell as it was.", "In our tests the cohesive energies of 22 transition metals missed by 0.4 eV per atom on average, and a compound carries its elements' errors in proportion.", "The states at the Fermi level are averaged over about 0.1 eV.", "A label such as Ir1 counts that element's sites, in the structure's order.", "The formation energy is relative to double hcp La, fcc Ir and diamond Si."], "values": {"formation_energy_eV_per_atom": -1.075, "energy_above_hull_meV_per_atom": 0, "cohesive_energy_eV_per_atom": 6.79, "band_gap_eV": 0.0, "states_at_fermi_level_per_eV_per_atom": 0.33, "unenhanced_sommerfeld_coefficient_mJ_per_K2_per_mol_of_atoms": 0.79, "density_g_per_cm3": 12.06, "volume_Å3_per_atom": 18.98, "magnetic_order": "none", "formation_energy_with_spin_orbit_eV_per_atom": -1.054, "band_gap_with_spin_orbit_eV": 0.0, "states_at_fermi_level_with_spin_orbit_per_eV_per_atom": 0.36, "dimensions_of_bonding": 3, "is_polar": false, "nearest_neighbours_Å": {"Ir–Si": 2.39, "La–Ir": 3.09}, "neighbours": {"La": "10 Ir (4 at 3.09, 2 at 3.27 and 4 at 3.38 Å) and 4 Si at 3.25 Å", "Ir1": "4 Si at 2.42 Å, 4 Ir at 2.93 Å and 4 La at 3.38 Å", "Ir2": "4 Si at 2.42 Å, 4 Ir at 2.93 Å and 4 La at 3.38 Å", "Ir3": "1 Si at 2.39 Å, 2 Ir at 2.59 Å and 6 La (4 at 3.09 and 2 at 3.27 Å)", "Si": "5 Ir (1 at 2.39 and 4 at 2.42 Å) and 4 La at 3.25 Å"}, "shortest_distances_of_other_pairs_Å": {"Si–Si": 3.86}, "lowest_mixture_of_other_formulas": [{"formula": "LaIr2Si2", "space_group": "I4/mmm", "share_of_atoms": 0.625, "formation_energy_eV_per_atom": -1.125, "structure_is_from": "the Materials Project"}, {"formula": "LaIr2", "space_group": "Fd-3m", "share_of_atoms": 0.375, "formation_energy_eV_per_atom": -0.781, "structure_is_from": "the Materials Project"}], "energy_above_that_mixture_meV_per_atom": -79}, "structure": {"origin_choice": 2, "cell": {"a": 4.142, "c": 35.39}, "sites": [["La", "8e", 0, 0.25, 0.0496], ["Ir", "4a", 0, 0.75, 0.125], ["Ir", "4b", 0, 0.25, 0.375], ["Ir", "8e", 0, 0.25, 0.228], ["Si", "8e", 0, 0.25, 0.1605]], "relaxed_in": "r²SCAN", "before_relaxation": {"source": "a calculated one, made by putting other elements into a structure from the Materials Project or the Crystallography Open Database and relaxing it with the learned potential PET-OMat", "space_group": "I4_1/amd", "origin_choice": 2, "cell": {"a": 4.145, "c": 35.788}, "sites": [["La", "8e", 0, 0.25, 0.0498], ["Ir", "4a", 0, 0.75, 0.125], ["Ir", "4b", 0, 0.25, 0.375], ["Ir", "8e", 0, 0.25, 0.2271], ["Si", "8e", 0, 0.25, 0.1606]]}}, "notes_on_the_results": {"notes": ["Learned potentials relaxed some other structures of this formula and put them higher, and DFT didn't calculate them. The nearest is in space group P6_3/mmc, and is estimated to lie about 85 meV per atom higher.", "The relaxed crystal is itself among the listed phases, one built by analogy with a form of CeIr₂Si.", "No lower state came from starting with parallel or opposed spins."]}, "run_times": {"relaxation_and_ground_state": ["The learned potential PET-MAD, first guess at the structure, which DFT may not use (16 atoms): 10 s on 4 vCPUs (Intel Xeon).", "Our DFT code, r²SCAN single point, 10 runs (16 atoms): from 16 s (121 k-points, light settings) to 89 s (121 k-points, spin-polarised, light settings) on 4 vCPUs, summing to 6.7 min.", "Our DFT code, r²SCAN single point, 4 runs (spin-polarised, light settings): from 11 s (16 atoms, 121 k-points) to 73 s (32 atoms, 100 k-points) on 16 vCPUs, summing to 3.1 min.", "Our DFT code, r²SCAN relaxation (16 atoms, 243 k-points, 5 steps): 11 s on 16 vCPUs (Intel Xeon).", "Our DFT code, r²SCAN single point with band energies (16 atoms, 200 k-points, bands at 95 k-points): 22 s on 16 vCPUs (Intel Xeon).", "Our DFT code, r²SCAN single point with density of states (16 atoms, 81 k-points, 648-point k-mesh for the density of states): 9 s on 16 vCPUs (AMD EPYC).", "Our DFT code, r²SCAN+SOC single point with density of states (16 atoms, 81 k-points, 648-point k-mesh for the density of states): 42 s on 16 vCPUs (Intel Xeon).", "Together these used 99 vCPU-minutes."]}}